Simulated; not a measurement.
{"formula": "Sc4Bi2AsSe", "space_group": "P2/m", "property": "optical response and colour of a metal", "method": {"name": "r²SCAN", "program": "dft", "known_error": "In our tests on 21 metals, its reflectance near 633 nm missed the measured one by 4 percentage points in the median, but by 19 to 28 in copper, TiN and AuAl₂, and in an earlier test by 38 in VN."}, "notes": ["The spectrum is that of independent particles, without local fields or spin–orbit coupling. The free electrons' damping isn't calculated, but taken as 0.1 eV. The transitions between bands are smeared by 0.1 eV, and their lifetimes, which would smooth peaks and dips, are left out.", "A reflectance is a flat surface's at normal incidence, and the colour is that of its mirror reflection in daylight. They and ε are means over polarisations. The film is free-standing and has that mean ε, and the sunlight is AM1.5G. The sphere is far smaller than the wavelength, and a value for a range is a mean over photon energy.", "The lowest plasmon is taken as the first energy at which ε₁ rises through zero with an ε₂ under 2, or under 5 if that zero is sharp. The strongest peak of energy loss can lie far higher. Over 8 eV ε₁ often grazes zero, so the plasmon can be many eV wide, and another zero could have counted. Its energy hasn't been tested against measurement."], "structure": {"cell": {"a": 6.978, "b": 4.032, "c": 7.099, "beta": 109.06}, "sites": [["Sc", "2m", 0.2361, 0, 0.7242], ["Sc", "2n", 0.2515, 0.5, 0.2724], ["Bi", "1a", 0, 0, 0], ["Bi", "1e", 0.5, 0.5, 0], ["As", "1f", 0, 0.5, 0.5], ["Se", "1g", 0.5, 0, 0.5]], "relaxed_in": "r²SCAN", "starting_structure": "a calculated one from the Alexandria database"}, "values": {"unscreened_plasma_energy_of_free_electrons_eV": 3.31, "least_unscreened_plasma_energy_over_polarisations_eV": 2.94, "polarisation_of_plasmon_and_onset": "in the direction in which the crystal conducts best", "lowest_plasmon_eV": 16.28, "interband_onset_eV": null, "reflectance_percent": {"450 nm": 44, "550 nm": 42, "633 nm": 39, "650 nm": 38}, "permittivity_at_633_nm": {"ε1": 8.8, "ε2": 12}, "interband_ε2": {"0.5 eV": 5.8, "0.75 eV": 9.4, "1 eV": 11, "1.25 eV": 13, "1.5 eV": 13, "2 eV": 12, "3 eV": 12, "5 eV": 8.5}, "colour_CIELAB": {"L*": 70, "a*": -2, "b*": -3, "C*": 4}, "sunlight_absorbed_by_an_opaque_piece_percent": 57, "daylight_through_a_10_nm_film_percent": 32, "width_of_hyperbolic_range_eV": 0.0, "absorption_of_a_small_sphere_in_water_um2_per_um3": {"400 to 700 nm": 13, "700 to 1350 nm": 6.5}, "mean_interband_ε2_from_800_to_2500_nm": 11}, "ground_state": {"method": "r²SCAN", "program": "dft", "energy_above_hull_meV_per_atom": 52, "magnetic_order": "none"}, "notes_on_the_results": {"notes": ["The free electrons' plasma energy is 3.31 eV (3.5 along b, 3.5 at 3° from a and 2.9 nearly perpendicular to the ab plane). The plasmon is given for light polarised in the direction in which the crystal conducts best. That polarisation's ε₁ first rises through zero at 0.85 eV, but with an ε₂ of 13 that is too damped to count as a plasmon. The lowest zero that is sharp, or has little loss, is the plasmon at 16.28 eV.", "Up to 8 eV, the mean ε₂ of the transitions between bands has a local peak of 15 at 2.6 eV. For light polarised in the direction in which the crystal conducts best, the ε₂ of the transitions between bands is already over 1 at 0.3 eV, the lowest energy that is looked at, so no onset is given. A clear window, in which it stays under 1 just above the plasmon, is looked for only where the plasmon lies under 5 eV.", "At 633 nm, depending on the polarisation, the reflectance runs from 35 to 45%, a contrast of 10 points.", "The absorption of a small sphere of it in water has no strong, clear peak between 0.5 and 5 eV, but rises to 54 μm² per μm³ by 5 eV. The sphere's plasmon needs ε₁ near −3.5 and a small ε₂.", "From 3.87 eV to 5.10 eV, ε₁ is negative for one polarisation and positive for another, and that is the widest of several such stretches. But to count as hyperbolic it has to be larger in size than ε₂ in both, and no such range is 0.05 eV wide. Within that stretch it comes nearest at 5.00 eV, where ε is −0.50 + 8.7i at 10° from c and 0.35 + 8.4i along b."]}, "run_times": {"this_property": ["r²SCAN single point with independent-particle optics (8 atoms, 320 k-points, 160-point k-mesh for the optics, 128 bands, k·p interpolation between the k-points): 1.9 min on 4 vCPUs (AMD EPYC)."]}}